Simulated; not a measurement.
{"formula": "La2PuS5", "space_group": "Pnma", "property": "orbital make-up of the electronic states", "method": {"name": "r²SCAN, with Löwdin's projections of the states", "program": "our DFT code", "known_error": "In our tests on 61 crystals, our DFT code and VASP agreed within 0.05 eV on a centre and 1 point on a share nine times in ten, but another choice of orbitals often changes a share by 10 to 60% of itself, and typically moves a centre by 0.1 eV, or by 0.3 for an early metal's d and 0.7 for a metal's p."}, "notes": ["Our DFT code projects the states on free atoms' orbitals, made orthogonal by Löwdin's method, and our own script averages over energy, so counts and shares are approximate.", "A shell's centre is the mean energy of the middle 80% of its filled states, over all its element's atoms, and its marks are the means around their 10% and 90% points. Its count includes its share of the bonds, so a formally empty shell has one too.", "In reality the 5f states of Pu are much changed by spin–orbit coupling and by correlation, which are left out, so their figures are only a rough guide.", "The shares of the highest filled and the lowest empty state are means over any states that are degenerate with them. Those within 0.3 eV can differ, since a flatter band nearby can outweigh that state.", "The rest of the states lies in shells that aren't named, such as most elements' outer s, or in no orbital, as between the atoms. Most metals' empty p shells aren't projected on, so their neighbours' counts and shares take in part of that weight.", "The d shells of La and Pu are wide enough to take in part of the neighbours' states, so their weight in the filled states can be too high.", "The f shell of La is empty in the free atom, so its count is mixed in from other states, and its weight in the filled states depends much on the projection.", "The remaining notes are on the crystal's structure and ground state.", "A partly filled 5f shell has several states in r²SCAN, and a calculation can end in one that is up to 0.1 eV per atom above the lowest, with another gap and another ranking of the magnetic orders.", "r²SCAN puts the filled 5f levels of plutonium too high and the empty ones too low, so the real gap may be much wider than r²SCAN's.", "r²SCAN can choose the wrong magnetic order, or give one to a crystal that really has none."], "caution": "The crystal's structure or ground state is in some doubt; see the notes after the results.", "structure": {"cell": {"a": 11.953, "b": 8.287, "c": 7.579}, "sites": [["La", "8d", 0.1738, 0.0017, 0.0369], ["Pu", "4c", 0.0051, 0.25, 0.5549], ["S", "4c", 0.0024, 0.25, 0.9484], ["S", "4c", 0.1914, 0.25, 0.3417], ["S", "4c", 0.289, 0.25, 0.8186], ["S", "8d", 0.0891, 0.5343, 0.6697]], "relaxed_in": "r²SCAN", "starting_structure": "a calculated one from the Alexandria database"}, "values": {"filled_shells": {"La 5d": {"electrons_per_atom": 1.7, "centre_eV": null, "lower_mark_eV": null, "upper_mark_eV": -1.6}, "La 4f": {"electrons_per_atom": 0.2, "centre_eV": -1.99, "lower_mark_eV": -4.0, "upper_mark_eV": -1.0}, "Pu 6d": {"electrons_per_atom": 2.4, "centre_eV": null, "lower_mark_eV": null, "upper_mark_eV": -1.7}, "Pu 5f": {"electrons_per_atom": 5.0, "centre_eV": -1.71, "lower_mark_eV": -2.8, "upper_mark_eV": -0.9}, "S 3p": {"electrons_per_atom": 4.6, "centre_eV": -2.5, "lower_mark_eV": -4.0, "upper_mark_eV": -1.1}}, "shares_within_0.3_eV_of_the_valence_band_top_percent": {"S 3p": 59, "Pu 5f": 33, "La 5d": 2, "Pu 6d": 2, "La 4f": 2, "the rest": 3}, "shares_within_0.3_eV_of_the_conduction_band_bottom_percent": {"Pu 5f": 84, "S 3p": 10, "La 5d": 2, "Pu 6d": 1, "La 4f": 1, "the rest": 2}, "shares_of_the_highest_filled_state_percent": {"S 3p": 66, "Pu 5f": 27, "La 5d": 2, "Pu 6d": 2, "La 4f": 1, "the rest": 2}, "shares_of_the_lowest_empty_state_percent": {"Pu 5f": 90, "S 3p": 5, "La 5d": 4, "the rest": 1}, "other_spins_edge_below_the_valence_band_top_eV": 0.44, "other_spins_edge_above_the_conduction_band_bottom_eV": 0.93, "top_and_bottom_have_opposite_spins": false}, "ground_state": {"method": "r²SCAN", "program": "our DFT code", "energy_above_hull_meV_per_atom": 0, "magnetic_order": "ferromagnetic", "kind_of_order_is_decided_in_this_method": false}, "notes_on_the_results": {"notes": ["Part of La 5d lies far down, among the s bands, which pull its lower mark down to −12.0 eV, and can pull its centre too, which comes out at −3.88 eV, so neither is given as a value.", "Part of Pu 6d lies far down, among the s bands, which pull its lower mark down to −12.3 eV, and can pull its centre too, which comes out at −5.12 eV, so neither is given as a value.", "Energies are from the valence-band top, and states are counted down to −12 eV, or −17 for La 5d, Pu 6d and S 3p. A shell may have gaps between its marks, so its centre is a mean and needn't be a level. Weight in a distant band can pull a mark far out, and the centre too.", "The remaining notes are on the crystal's structure and ground state.", "The ground state's moments on plutonium are the spins alone, without the orbital moments that spin–orbit coupling brings. The real moments on plutonium, and their order, may be quite different, or they may vanish.", "The magnetic order is undecided, since an order that lay near or below parallel spins in rougher runs has no final run on this structure.", "A distortion to a lower symmetry strains the crystal by up to 0.2% and shifts atoms by up to 0.04 Å, which is averaged out in the structure that is given.", "The ground state's band edges weren't searched for again with spin–orbit coupling, so its gap with that may be too wide."]}, "run_times": {"this_property": ["Our DFT code, r²SCAN single point with density of states (64 atoms, 3×3×3 k-mesh, 5×5×5 k-mesh for the density of states, spin-polarised): 34 min on 16 vCPUs (Intel Xeon)."]}}